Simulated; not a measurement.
{"film": "amorphous In–Ga–Zn oxide (In:Ga:Zn = 5:1:6)", "defect": "an oxygen vacancy", "method": "Plane-wave PAW DFT in our DFT code, at the one k-point (¼, ¼, ¼) and at the film's own fixed lattice. r²SCAN found the structures, with the middle of a smooth cutoff at 330 eV in the searches and then at 540 eV. HSE06, DD-PBE0 and HISS are single points at those structures, at 510 eV. DD-PBE0 has 1/ε∞ = 0.256 of exact exchange, by the film's calculated ε∞, and HISS is a double range-separated hybrid. An even number of electrons was relaxed without spin, and then tested for a lower magnetic state in r²SCAN, but in the hybrids only at saddles with a narrow gap. \"HSE06, relaxed\" is no single point, but has each structure converged again in HSE06. At each charge DFT relaxed starting structures about the site, and for a full shell that stayed there a learned potential proposed more. The lowest form at the site was taken, which needn't be the lowest in the cell. Where hops were searched, it then settled, step by step, into any lower minimum that it reaches with its electrons kept, either over less than 0.2 eV or, if that minimum is no hop away, by a way no higher than its lowest hop. Values are for the settled form unless they say otherwise. A vacancy lies at that O site of the perfect film which is left over when all O are matched to those by the least movement, so it can move while trapped electrons stay on some of the same metals. An ionised one often settles at another site, and its main level then includes that move. Annealing, which wasn't done, would let an ionised one find lower sites and the glass close up further about it, and so raise its levels. A formation energy has the Fermi level at the conduction edge, counts O from ½O₂ and H from ½H₂ at rest, and has Kumagai and Oba's correction for a charge's images. A level (q/q′) is the Fermi level at which those charges tie. Levels are counted from the same method's conduction edge in the perfect cell, with its atoms at rest, so a negative one is in the gap and a positive one in the band. A hop moves an O or H by over 1.5 Å to another site, or changes what an H is bonded to. It keeps any trapped electrons at every minimum and saddle on its way, and in r²SCAN has a barrier back of at least 0.15 eV. Its barrier is r²SCAN's highest saddle over the start, with no zero-point energy or correction for images. Where it has several, those within 0.1 eV of that one were tested too, and some lower ones, as where its prefactor is large. Its rate adds the waiting time over any of them that lengthens the wait by a quarter or more in some method. An untested one may still be the slowest. A rate is along that one way, and counts no time in any minimum but the start. A hop's end may fall further. A single hop may be undone, so these aren't the activation energies of diffusion. Rates are from harmonic transition-state theory with quantum modes and no thermal expansion, times Skodje and Truhlar's tunnelling factor for a parabolic barrier. A prefactor is one saddle's rate divided by exp(−barrier/kT), so it includes the zero-point energy, which the barrier leaves out. Every method's rate has r²SCAN's prefactor, in which any other mode within 15 cm⁻¹ of zero counts as 15. A site that has no such form, as one that traps nothing, has no value. A hop is a site's lowest of its sort in r²SCAN, even where the defect would sooner ionise. A site has no value where none of that sort was converged, and may have none where its search suggests a lower one, so those that have one needn't be typical. Nor has it one in a method in which the hop is shallow, with a filled level at its start or a counted saddle over the conduction edge or within 0.3 eV of it. Two sites of a cell that give the same values, as where they lead to one form, count once. Each quantity is over the sites that have it in all the methods shown, and a method that lacks over a fifth of its sites isn't shown. Sites are grouped by the metals about the vacant site, the hydroxyl's O or the hydride, and for a level about the O that was taken out.", "film's_making": "The film is modelled by 7 cubic, periodic and stoichiometric cells of 162 atoms, with no surface and no hydrogen of their own. A learned potential cooled each from a melt, at 10 K/ps from 1,900 to 700 K, at no pressure. 1 more of this film's cells was dropped for beginning to crystallise. r²SCAN relaxed the cells to zero pressure, though a cube keeps a shear stress of about 1 GPa, and aged them: it put a vacancy (neutral, and +2) or a proton at each O, or a hydride beside each metal atom, relaxed, undid that and relaxed again, and kept any form that was over 0.04 eV lower with no O–O or metal–metal bond. A wider search can still find lower ones. A sputtered or ALD film isn't made so, and its structure may differ.", "known_errors": {"levels": "At 34 sites r²SCAN's search was repeated with twice the effort and another seed. Of their 60 forms, 49 kept their energy within 0.05 eV. Seven came out lower, by up to 0.4 eV (about 30% of r²SCAN's gap), and four higher, by up to 0.75. Forms in five compositions were relaxed again in cells eight times as large, in r²SCAN at the lower cutoff and with no new search. Some bare vacancies then gave their electrons to the band, and fell by 0.4 to 1.5 eV (30% of r²SCAN's gap or more), so the small cell can hold forms that a film wouldn't. They were all three neutral ones whose filled level lay within 0.3 eV of the conduction edge, three of 13 from there to 0.7, and seven of nine at +1 within 0.6, but none of 13 deeper forms. With electrons kept at the defect, 39 levels moved by 0.05 eV (root mean square; 4% of that gap), and 81 formation energies by 0.06, but 20 others, in which more than five atoms move over 0.5 Å, by 0.18 (15%). At the same structures, 16 r²SCAN levels differed in VASP by 0.04 eV, and 40 formation energies by 0.07 (root mean squares; 3 and 5% of the gap). From each method's conduction edge, 29 levels lay on average 0.57 eV higher in r²SCAN than in the RPA with G₀W₀'s edge, and 0.40 higher in HSE06 (19 and 14% of G₀W₀'s gap). DD-PBE0's and HISS's differed from the RPA's by 2 and 5% of it (root mean squares), though their gaps are 17% wider. Where the ionised vacancy barely stays at its site, how far it settles depends on the search. ", "hops": "At 34 sites r²SCAN's search was repeated with twice the effort and another seed. Of their 50 lowest barriers, 37 stayed within 0.05 eV. The rest moved by a median of 24%, and three several-fold, mostly as the defect began in another form. At the full cutoff and with opposite finite differences, 12 hops' r²SCAN prefactors moved by 0.08 of a decade (root mean square; 20%), but the harmonic approximation itself wasn't tested. Converged again in cells eight times as large, in r²SCAN at the lower cutoff, 61 barriers moved by 0.10 eV (root mean square; 12% of their mean), and most where the defect rearranges the film widely. Nine more had saddles whose filled level lay over r²SCAN's conduction edge or within 0.3 eV of it, and at least four of those ionised. Even with their electrons kept at the defect, the nine fell by 25% on average (17% in HSE06 at those structures), and two by over 75%. At the same structures, 31 r²SCAN barriers differed in VASP by 0.05 eV (root mean square; 6%). Against the RPA at the same structures, 36 barriers of defects with H were on average 12% lower in r²SCAN, and 7 to 8% in HSE06 and DD-PBE0, while HISS's scattered by 12%. For 24 of bare vacancies, the root mean square difference was 5% in HSE06 and DD-PBE0, 10% in r²SCAN and 14% in HISS. "}, "lab_check": {"levels": "We found no measured thermodynamic level or formation energy of this defect in an amorphous film, so those and their trends with composition are unchecked. In crystalline ZnO, each method makes the vacancy deep, with no stable +1 charge, as is observed. Its filled level's depth there was 32% (1.0 eV) less than its absorption peak's energy in HSE06, which misses our bar of 0.8 eV, and 9 to 11% less in DD-PBE0 and HISS. With no bar set, 53 neutral vacancies' filled levels in amorphous InGaZnO₄ were compared with the mean optical depths of states in two sorts of transistor, which were put down to vacancies only by comparison with DFT. On average HSE06's were 17 and 31% too shallow, DD-PBE0's 36 and 13% too deep, and HISS's within 15%. HSE06's gap of amorphous InGaZnO₄ is 21% under measured ones, and DD-PBE0's and HISS's are 8 to 9% over.", "hops": "We found no measured barrier or rate that is known to be this defect's, so these values are unchecked. Models of films' anneals and transistors' drift that were built on like calculations have missed their tests against measurements."}, "density_g/cm³": 6.14, "sites": "28 in 7 cells, each chosen at random, apart from its cell's others", "of_which_are_in_a_lower_form_of_their_cell,_to_which_the_defect_led,_and_needn't_be_typical": 4, "mean_gap_eV": {"r²SCAN": 1.06, "HSE06": 2.15, "DD-PBE0": 2.89, "HISS": 3.04, "HSE06, relaxed": 2.21}, "other_sites_by_their_stable_charge_at_the_conduction_edge,_before_any_hop": {"r²SCAN": {"+2": 23, "0": 3}, "HSE06": {"+2": 20, "0": 6}, "DD-PBE0": {"0": 19, "+2": 7}, "HISS": {"0": 17, "+2": 9}, "HSE06, relaxed": {"+2": 17, "0": 8}}, "sites_whose_lowest_way_out_found_in_r²SCAN_is_to_ionise,_by_charge": {"0": 26}, "the level (+2/0) from the conduction edge, in eV": {"sites": 25, "mean": {"r²SCAN": 0.41, "HSE06": 0.2, "DD-PBE0": -0.12, "HISS": -0.11, "HSE06, relaxed": 0.17}, "standard_deviation": {"r²SCAN": 0.32, "HSE06": 0.34, "DD-PBE0": 0.34, "HISS": 0.37, "HSE06, relaxed": 0.34}, "least": {"r²SCAN": -0.11, "HSE06": -0.36, "HISS": -0.74, "HSE06, relaxed": -0.39}, "most": {"r²SCAN": 1.18, "HSE06": 1.01, "DD-PBE0": 0.68, "HISS": 0.74, "HSE06, relaxed": 0.96}, "HSE06's_mean_by_the_metals": {"In2Zn2": "0.22 at 7 sites", "InZn3": "0.03 at 3 sites"}, "note": "It leaves out the 2 at which r²SCAN traps nothing, and so is probably too deep for the film as a whole. At 4 of those 25 sites it rests on a form that is shallow in r²SCAN, with a filled level over the conduction edge or within 0.3 eV of it, and half or more of such forms ionised in a larger cell."}, "the level (+2/0) from the conduction edge once each charge has made the most downhill of its lowest few hops, if any, in eV": {"sites": 23, "mean": {"r²SCAN": 0.62, "HSE06": 0.44, "DD-PBE0": 0.12, "HISS": 0.17, "HSE06, relaxed": 0.41}, "standard_deviation": {"r²SCAN": 0.3, "HSE06": 0.34, "DD-PBE0": 0.34, "HISS": 0.37, "HSE06, relaxed": 0.34}, "least": {"r²SCAN": 0.13, "HSE06": -0.08, "DD-PBE0": -0.4, "HISS": -0.35, "HSE06, relaxed": -0.12}, "most": {"r²SCAN": 1.12, "HSE06": 0.96, "DD-PBE0": 0.64, "HISS": 0.73, "HSE06, relaxed": 0.91}, "HSE06's_mean_by_the_metals": {"In2Zn2": "0.32 at 7 sites", "InGaZn2": "0.53 at 3 sites"}, "note": "It leaves out the 2 at which r²SCAN traps nothing, and so is probably too deep for the film as a whole. At 4 of those 23 sites it rests on a form that is shallow in r²SCAN, with a filled level over the conduction edge or within 0.3 eV of it, and half or more of such forms ionised in a larger cell."}, "the level (+2/0) from the conduction edge with both charges at the chosen site, before any settling elsewhere, in eV": {"sites": 24, "mean": {"r²SCAN": 0.3, "HSE06": 0.09, "DD-PBE0": -0.23, "HISS": -0.23, "HSE06, relaxed": 0.06}, "standard_deviation": {"r²SCAN": 0.27, "HSE06": 0.29, "DD-PBE0": 0.3, "HISS": 0.33, "HSE06, relaxed": 0.29}, "least": {"r²SCAN": -0.39, "HSE06": -0.62, "DD-PBE0": -0.94, "HISS": -0.96, "HSE06, relaxed": -0.64}, "HSE06's_mean_by_the_metals": {"In2Zn2": "-0.01 at 7 sites", "InZn3": "0.03 at 3 sites"}, "note": "It leaves out the 2 at which r²SCAN traps nothing, and so is probably too deep for the film as a whole. At 4 of those 24 sites it rests on a form that is shallow in r²SCAN, with a filled level over the conduction edge or within 0.3 eV of it, and half or more of such forms ionised in a larger cell."}, "the formation energy at charge +2, in eV": {"sites": 27, "mean": {"r²SCAN": 2.54, "HSE06": 2.73, "DD-PBE0": 3.41, "HISS": 3.79, "HSE06, relaxed": 2.8}, "standard_deviation": {"HSE06": 0.61, "DD-PBE0": 0.62, "HISS": 0.7, "HSE06, relaxed": 0.61}, "least": {"r²SCAN": 1.29, "HSE06": 1.4, "DD-PBE0": 2.06, "HISS": 2.34, "HSE06, relaxed": 1.49}, "most": {"r²SCAN": 3.64, "HSE06": 3.89, "DD-PBE0": 4.56, "HISS": 5.02, "HSE06, relaxed": 3.94}, "HSE06's_mean_by_the_metals": {"In2Zn2": "2.55 at 9 sites", "InZn3": "2.97 at 3 sites"}}, "the formation energy at charge 0, in eV": {"sites": 26, "mean": {"r²SCAN": 3.38, "HSE06": 3.16, "DD-PBE0": 3.19, "HISS": 3.6, "HSE06, relaxed": 3.16}, "standard_deviation": {"r²SCAN": 0.39, "HSE06": 0.42, "DD-PBE0": 0.42, "HISS": 0.49, "HSE06, relaxed": 0.42}, "least": {"r²SCAN": 2.59, "HSE06": 2.37, "DD-PBE0": 2.39, "HISS": 2.72, "HSE06, relaxed": 2.37}, "most": {"r²SCAN": 4.08, "HSE06": 3.81, "DD-PBE0": 3.84, "HISS": 4.35, "HSE06, relaxed": 3.81}, "HSE06's_mean_by_the_metals": {"In2Zn2": "3.00 at 7 sites", "InGaZn2": "3.47 at 3 sites", "InZn3": "3.04 at 3 sites"}, "note": "At 4 of those 26 sites it rests on a form that is shallow in r²SCAN, with a filled level over the conduction edge or within 0.3 eV of it, and half or more of such forms ionised in a larger cell."}, "the trapped electrons' Kohn–Sham level, where it's the highest filled one, at charge 0, from the conduction edge, in eV": {"sites": 25, "mean": {"r²SCAN": -0.46, "HSE06": -1.02, "DD-PBE0": -1.71, "HISS": -1.51, "HSE06, relaxed": -1.12}, "standard_deviation": {"r²SCAN": 0.27, "HSE06": 0.36, "DD-PBE0": 0.38, "HISS": 0.45, "HSE06, relaxed": 0.29}, "least": {"r²SCAN": -1.06, "HSE06": -1.75, "DD-PBE0": -2.46, "HISS": -2.32, "HSE06, relaxed": -1.7}, "most": {"HSE06": 0.09, "DD-PBE0": -0.48, "HISS": -0.01, "HSE06, relaxed": -0.27}, "HSE06's_mean_by_the_metals": {"In2Zn2": "-0.86 at 7 sites", "InZn3": "-1.20 at 3 sites"}, "note": "It leaves out any site whose level is buried in the valence band in one of these methods, and so may be too shallow. At 4 of those 25 sites it rests on a form that is shallow in r²SCAN, with a filled level over the conduction edge or within 0.3 eV of it, and half or more of such forms ionised in a larger cell."}, "the barrier of the lowest hop found at charge +2 (the vacancy moves), in eV": {"sites": 27, "mean": {"r²SCAN": 0.45, "HSE06": 0.49, "DD-PBE0": 0.49, "HISS": 0.55, "HSE06, relaxed": 0.49}, "standard_deviation": {"r²SCAN": 0.17, "HSE06": 0.19, "DD-PBE0": 0.19, "HISS": 0.24, "HSE06, relaxed": 0.19}, "least": {"r²SCAN": 0.22, "HSE06": 0.15, "DD-PBE0": 0.15, "HISS": 0.07, "HSE06, relaxed": 0.14}, "most": {"r²SCAN": 0.9, "HSE06": 0.84, "DD-PBE0": 0.84, "HISS": 1.03, "HSE06, relaxed": 0.85}, "HSE06's_mean_by_the_metals": {"In2Zn2": "0.48 at 9 sites", "InZn3": "0.44 at 3 sites"}}, "log10 of the rate per second of the lowest hop found at charge +2 (the vacancy moves), at 100 °C": {"sites": 27, "mean": {"r²SCAN": 6.8, "HSE06": 6.4, "DD-PBE0": 6.3, "HISS": 5.5, "HSE06, relaxed": 6.4}, "standard_deviation": {"r²SCAN": 2.5, "HSE06": 2.5, "DD-PBE0": 2.5, "HISS": 2.9, "HSE06, relaxed": 2.4}}, "log10 of the rate per second of the lowest hop found at charge +2 (the vacancy moves), at 250 °C": {"sites": 27, "mean": {"r²SCAN": 8.6, "HSE06": 8.2, "DD-PBE0": 8.2, "HISS": 7.6, "HSE06, relaxed": 8.2}, "standard_deviation": {"r²SCAN": 1.9, "HSE06": 1.8, "DD-PBE0": 1.8, "HISS": 2.1, "HSE06, relaxed": 1.8}, "note": "At 1 of the 28 sites the hop is too fast for the theory in some method, and the mean takes its formula's rate all the same, up to kT/h."}, "log10 of the rate per second of the lowest hop found at charge +2 (the vacancy moves), at 400 °C": {"sites": 27, "mean": {"r²SCAN": 9.5, "HSE06": 9.2, "DD-PBE0": 9.2, "HISS": 8.8, "HSE06, relaxed": 9.2}, "standard_deviation": {"r²SCAN": 1.5, "HSE06": 1.4, "DD-PBE0": 1.4, "HISS": 1.6, "HSE06, relaxed": 1.4}, "note": "At 1 of the 28 sites the hop is too fast for the theory in some method, and the mean takes its formula's rate all the same, up to kT/h."}, "the barrier of the lowest hop found at charge 0 (the vacancy moves), in eV": {"sites": 13, "mean": {"DD-PBE0": 1.95}, "standard_deviation": {"DD-PBE0": 0.71}, "least": {"DD-PBE0": 0.98}, "most": {"DD-PBE0": 3.35}, "note": "In r²SCAN the defect would probably ionise first at 13 of them, and the hop is shallow at 11 of them, where a larger cell would probably lower its barrier."}, "log10 of the rate per second of the lowest hop found at charge 0 (the vacancy moves), at 100 °C": {"sites": 13, "mean": {"DD-PBE0": -12.3}, "standard_deviation": {"DD-PBE0": 9.3}}, "log10 of the rate per second of the lowest hop found at charge 0 (the vacancy moves), at 250 °C": {"sites": 13, "mean": {"DD-PBE0": -4.8}, "standard_deviation": {"DD-PBE0": 6.6}}, "log10 of the rate per second of the lowest hop found at charge 0 (the vacancy moves), at 400 °C": {"sites": 13, "mean": {"DD-PBE0": -0.6}, "standard_deviation": {"DD-PBE0": 5.1}}}